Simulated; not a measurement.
{"formula": "Nb5Mn4Fe", "space_group": "P4/mmm", "property": "optical response and colour of a metal", "method": {"name": "r²SCAN", "program": "dft", "known_error": "In our tests on 21 metals, its reflectance near 633 nm missed the measured one by 4 percentage points in the median, but by 19 to 28 in copper, TiN and AuAl₂, and in an earlier test by 38 in VN."}, "notes": ["The spectrum is that of independent particles, without local fields or spin–orbit coupling. The free electrons' damping isn't calculated, but taken as 0.1 eV. The transitions between bands are smeared by 0.1 eV, and their lifetimes, which would smooth peaks and dips, are left out.", "A reflectance is a flat surface's at normal incidence, and the colour is that of its mirror reflection in daylight. They and ε are means over polarisations. The film is free-standing and has that mean ε, and the sunlight is AM1.5G. The sphere is far smaller than the wavelength, and a value for a range is a mean over photon energy.", "These are the figures of the magnetic order that is given, and can change much with that order. The plasma energy and colour can be far off if the moments are false.", "The lowest plasmon is taken as the first energy at which ε₁ rises through zero with an ε₂ under 2, or under 5 if that zero is sharp. The strongest peak of energy loss can lie far higher. Over 8 eV ε₁ often grazes zero, so the plasmon can be many eV wide, and another zero could have counted. Its energy hasn't been tested against measurement.", "The remaining notes are on the crystal's structure and ground state.", "r²SCAN puts the magnetic metals Cr, Fe and Co too low in energy beside many of their compounds, so one that has been made can seem unstable, most of all where that element is among its competing phases.", "r²SCAN can give a metal moments that are too large, or that the real one lacks, and can choose the wrong order."], "caution": "The crystal's structure or ground state is in some doubt; see the notes after the results.", "values": {"unscreened_plasma_energy_of_free_electrons_eV": 3.99, "least_unscreened_plasma_energy_over_polarisations_eV": 3.64, "polarisation_of_plasmon_and_onset": "across c", "lowest_plasmon_eV": 11.16, "interband_onset_eV": null, "reflectance_percent": {"450 nm": 61, "550 nm": 63, "633 nm": 63, "650 nm": 62}, "permittivity_at_633_nm": {"ε1": 12, "ε2": 44}, "interband_ε2": {"0.5 eV": 41, "0.75 eV": 26, "1 eV": 25, "1.25 eV": 33, "1.5 eV": 36, "2 eV": 44, "3 eV": 28, "5 eV": 17}, "colour_CIELAB": {"L*": 83, "a*": 0, "b*": 1, "C*": 2}, "sunlight_absorbed_by_an_opaque_piece_percent": 39, "daylight_through_a_10_nm_film_percent": 10, "width_of_hyperbolic_range_eV": 0.0, "absorption_of_a_small_sphere_in_water_um2_per_um3": {"400 to 700 nm": 7.5, "700 to 1350 nm": 2.7}, "mean_interband_ε2_from_800_to_2500_nm": 30}, "structure": {"cell": {"a": 3.056, "c": 15.28}, "sites": [["Nb", "1a", 0, 0, 0], ["Nb", "2g", 0, 0, 0.1996], ["Nb", "2g", 0, 0, 0.3989], ["Mn", "2h", 0.5, 0.5, 0.0997], ["Mn", "2h", 0.5, 0.5, 0.2995], ["Fe", "1d", 0.5, 0.5, 0.5]], "relaxed_in": "r²SCAN", "starting_structure": "a calculated one from the Alexandria database"}, "ground_state": {"method": "r²SCAN", "program": "dft", "energy_above_hull_meV_per_atom": 78, "magnetic_order": "ferromagnetic", "kind_of_order_is_decided_in_this_method": false}, "notes_on_the_results": {"notes": ["The free electrons' plasma energy is 3.99 eV (4.1 across c and 3.6 along c). The plasmon is given for light polarised across c, where the crystal conducts best. That polarisation's ε₁ first rises through zero at 0.77 eV, but with an ε₂ of 30 that is too damped to count as a plasmon. The lowest zero that is sharp, or has little loss, is the plasmon at 11.16 eV.", "Up to 8 eV, the mean ε₂ of the transitions between bands has a local peak of 44 at 2.0 eV. For light polarised across c, the ε₂ of the transitions between bands is already over 1 at 0.3 eV, the lowest energy that is looked at, so no onset is given. A clear window, in which it stays under 1 just above the plasmon, is looked for only where the plasmon lies under 5 eV.", "The absorption of a small sphere of it in water has no strong, clear peak between 0.5 and 5 eV, but rises to 25 μm² per μm³ by 5 eV. The sphere's plasmon needs ε₁ near −3.5 and a small ε₂.", "The remaining notes are on the crystal's structure and ground state.", "The magnetic order is undecided, since the lowest states are too close to rank with confidence."]}, "run_times": {"this_property": ["r²SCAN single point with independent-particle optics (10 atoms, 1,024 k-points, 168 bands, k·p interpolation between the k-points, spin-polarised): 2.0 min on 16 vCPUs (AMD EPYC)."]}}